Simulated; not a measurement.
{"step": "CH2CHC* → CHCHC* + H*", "face": "Rh(100)", "about": "Part of a network of reactions for the thermal atomic layer deposition of Rh on itself. The slab was cut from the crystal at rev-vdW-DF2's lattice (a = 3.811 Å), and is 7.6 Å thick, with its lowest 60% of atoms held. In rev-vdW-DF2 its surface energy is 14% above that of the lowest face that was tried, (111). In rev-vdW-DF2's tests of this slab with Cl, CO and an adatom, a finer k-mesh than the energies' moved an energy of adsorption by up to 0.01 eV (0.6%), a wider cell (where the site was the same) by 0.007 eV (0.4%), and more held layers by 0.02 eV (1.1%), where the percentages are of those energies' mean size.", "method": "Plane-wave PAW DFT in our DFT code. rev-vdW-DF2 made the structures and vibrations, from starts that learned potentials proposed, and r²SCAN+rVV10, optB88-vdW and RPBE are single points on those structures. optB88-vdW is close kin to rev-vdW-DF2, so their agreement shows little, and RPBE has no dispersion, so it binds large fragments too weakly. A star marks what is adsorbed. Each fragment is alone in its cell on a clean face, where a film that grows is crowded and rough. Energies are electronic, with no zero-point energy unless they say so. The slab is Rh80, with its lowest 48 atoms held, in a cell of 1.16 nm² by 22.5 Å, with a dipole correction. Its k-mesh is 2×2 shifted for structures and 3×3 for energies, which are extrapolated from a Gaussian smearing of 0.2 eV. Each energy had a search for lower electronic states. rev-vdW-DF2's also tested for a magnet, and the other methods have spin only where it found one. Wavenumbers are with the slab held still, so by the reduced mass the stretch of a bond to one of its atoms is too low, by up to about half where that atom is much the lighter. Reactants and products are each at their lowest found, and apart, from runs that aren't among those timed here. Atoms count as bonded within 1.22 times the sum of their covalent radii plus 0.1 Å, and hollows of different stacking aren't told apart.", "search": "The learned potential PET-MAD began 18 scans and 40 guesses with the bonds half made, and refined the lowest, which it also tried at 24 other places. Another learned potential climbed from 32 copies of the lowest tops. DFT tried 2 of the lowest paths, and a lower one may exist. Moves between sites and conformers are taken to be faster than the step. One calculator jumped between all these structures, which is the likely cause of any warning on its trajectory's energy.", "known_errors": ["Against 15 barriers of small molecules on Ru, Rh, Ir and NiAl, derived from measurements (three are those of functionals that match molecular beams, one of them RPBE), the mean absolute error was 0.41 eV (46% of the mean size) in rev-vdW-DF2, 0.50 (55%) in r²SCAN+rVV10, 0.35 (39%) in optB88-vdW and 0.16 (18%) in RPBE. On average rev-vdW-DF2 put the 7 from the gas 0.56 eV (77%) too low, the 5 splittings on the surface 0.29 eV (31%) too low and the 3 recombinations 0.28 eV (22%) too high. In rev-vdW-DF2, 29 differences between them of over 0.2 eV (0.87 on average) were 58% off, and 86% had the right sign. So rev-vdW-DF2 missed our pass mark (0.2 eV and 25%, with differences under 50% off and 85% right in sign). RPBE met it. Trends between faces are barely tested. No measured case had a halogen, a precursor or a large ligand, or was on Mo or a silicide.", "A random 162 steps were searched again on PET-MAD alone, about three times as hard and from another seed. In rev-vdW-DF2 its top was over 0.1 eV lower (about 14% of a typical barrier) in 24, and that much higher in 11. Only 10 of the lower ones were converged saddles that lead to the products, and those were at most 0.5 eV lower.", "As a test of the program alone, VASP made r²SCAN+rVV10 single points on the same structures for 1099 steps of smaller fragments without spin. Its barriers differed from our DFT code's by a mean 0.004 eV (0.6% of their mean size), and by at most 0.03."], "outcome": "The top is a saddle that was converged on DFT's forces, with a negative curvature along its mode. DFT relaxations from its two sides gave the structures before and after it. Those could stop at 0.05 eV/Å, so either may be a shelf and no true minimum.", "top_above_the_reactants_eV": {"rev-vdW-DF2": 0.73, "r²SCAN+rVV10": 0.71, "optB88-vdW": 0.77, "RPBE": 0.83, "range": "0.12 eV, 16% of their mean size (0.06 eV without RPBE)"}, "reaction_energy_eV": {"rev-vdW-DF2": 0.15, "r²SCAN+rVV10": 0.07, "optB88-vdW": 0.2, "RPBE": 0.28, "range": "0.21 eV, 120% of their mean size (0.13 eV without RPBE)", "signs": "agree"}, "rates": {"about": "By transition-state theory, at kT/h over the highest in free energy of the top and the two sides, with no tunnelling, diffusion or count of equivalent paths. Where two fragments meet, a constant is per site, and is to be multiplied by both coverages. The adsorbate's atoms vibrate harmonically on a rigid slab, with imaginary modes and those under 50 cm⁻¹ raised to that, which understates the entropy of what is loosely bound.", "°C": [200, 300, 400], "forward": {"rev-vdW-DF2_zero_point_change_to_the_top_eV": -0.14, "rev-vdW-DF2_prefactor_over_the_top_at_300_°C_per_s": "3.8e+12", "log10_rate_constant_per_s": {"rev-vdW-DF2": [6.3, 7.4, 8.2], "r²SCAN+rVV10": [6.5, 7.6, 8.4], "optB88-vdW": [5.8, 7.0, 7.9], "RPBE": [5.1, 6.4, 7.4], "range": [1.4, 1.2, 1.0], "range_without_RPBE": [0.7, 0.6, 0.5]}}, "backward": {"rev-vdW-DF2_zero_point_change_to_the_top_eV": 0.01, "rev-vdW-DF2_prefactor_over_the_top_at_300_°C_per_s": "5.1e+12", "log10_rate_constant_per_s": {"rev-vdW-DF2": [6.4, 7.5, 8.3], "r²SCAN+rVV10": [5.8, 7.0, 7.9], "optB88-vdW": [6.5, 7.6, 8.3], "RPBE": [6.6, 7.7, 8.5], "range": [0.8, 0.7, 0.6], "range_without_RPBE": [0.7, 0.6, 0.4]}}}, "in_rev-vdW-DF2": {"apart": {"CH2CHC*": "C to 4 Rh; C to 1 Rh (×2)", "CHCHC*": "C to 3 Rh; C to 1 Rh; C to 2 Rh", "H*": "H to 2 Rh"}, "along_the_path": {"before": {"eV_against_the_top_on_the_structures_mesh": -0.71, "parting_C4–H5_Å": 1.09, "bonded": "C to 4 Rh; C to 1 Rh (×2)"}, "top": {"eV_against_the_top_on_the_structures_mesh": 0.0, "parting_C4–H5_Å": 1.55, "bonded": "C to 3 Rh; C to 1 Rh; C to 2 Rh; H to 1 Rh"}, "after": {"eV_against_the_top_on_the_structures_mesh": -0.56, "parting_C4–H5_Å": 2.7, "bonded": "C to 3 Rh; C to 1 Rh; C to 2 Rh; H to 2 Rh"}}, "at_the_top": {"bonds_to_the_slab_Å": {"C1–Rh(s)": [1.91, 1.94, 2.49], "C2–Rh(s)": [2.2], "C4–Rh(s)": [2.06, 2.18], "H5–Rh(s)": [1.62]}, "own_bonds_Å": {"C1–C2": 1.43, "C2–H3": 1.1, "C2–C4": 1.43, "C4–H6": 1.09}, "bader_charge_e": -0.39, "bader_charges_e": {"C1": -0.29, "C2": -0.06, "H3": 0.08, "C4": -0.2, "H5": 0.02, "H6": 0.07}, "work_function_eV": {"clean": 5.37, "with_it": 4.96}, "d_band_centre_of_the_bonded_atoms_when_clean_eV": -1.69, "largest_move_of_a_slab_atom_Å": 0.24, "wavenumbers_cm-1": "793i 137 257 329 386 412 503 538 664 774 893 1028 1125 1203 1314 1863 3032 3049", "structure_Å": "C1 0.00 0.00 1.21; C2 -0.34 -1.10 2.05; H3 -1.05 -0.99 2.88; C4 0.34 -2.32 1.73; H5 1.88 -2.13 1.76; H6 0.23 -3.20 2.38; Rh(s) -1.26 0.86 0.07; Rh(s) -1.16 -1.96 0.19; Rh(s) 1.45 0.71 0.14; Rh(s) 1.64 -2.04 0.16"}}, "run_times": ["a search for a fragment's poses with the learned potential PET-MAD (86 atoms): 679 s on 16 vCPUs (Intel Xeon).", "a search for a step's saddles with the learned potential PET-MAD (86 atoms): 1,158 s on 16 vCPUs (Intel Xeon).", "rev-vdW-DF2 search for a saddle and its ends in our DFT code, with the learned potential PET-MAD choosing the steps (86 atoms): 1,546 s on 16 vCPUs (Intel Xeon).", "rev-vdW-DF2 relaxation of a slab in our DFT code (80 atoms): 67 s on 16 vCPUs (Intel Xeon).", "rev-vdW-DF2 single point on a slab in our DFT code, with a search for lower electronic states, 3 runs (80 to 86 atoms): 26 to 531 s each on 16 vCPUs (AMD EPYC).", "r²SCAN+rVV10 single point on a slab in our DFT code, with a search for lower electronic states, 2 runs (80 to 86 atoms): 309 to 454 s each on 16 vCPUs (Intel Xeon).", "optB88-vdW single point on a slab in our DFT code, with a search for lower electronic states, 2 runs (80 to 86 atoms): 51 to 98 s each on 16 vCPUs (AMD EPYC, Intel Xeon).", "RPBE single point on a slab in our DFT code, with a search for lower electronic states, 2 runs (80 to 86 atoms): 41 to 77 s each on 16 vCPUs (AMD EPYC, Intel Xeon).", "searches for saddles and their ends with a learned potential, and not DFT (86 atoms): 19 s on one shared H100.", "rev-vdW-DF2 force constants of an adsorbate by finite differences in our DFT code (86 atoms): 614 s on 16 vCPUs (AMD EPYC)."]}